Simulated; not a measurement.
{"formula": "TiN", "space_group": "Fm-3m", "property": "plasma frequency and Fermi velocity", "method": {"name": "r²SCAN", "program": "The DFT code and BoltzTraP2 26.3.1", "known_error": "In our tests on 28 metals, its plasma frequencies missed the measured ones by 13% in the median and were mostly too high, most of all in the magnets Fe and FeSn, at 1.7 and 2.6 times the measured."}, "notes": ["BoltzTraP2 interpolated the bands from 328 irreducible k-points. The sums over the Fermi surface are at 300 K, without spin–orbit coupling. The plasma frequency is Drude's, unscreened. All electrons are taken to have one mean free path λ, which isn't calculated. Correlations that make electrons heavier are left out."], "structure": {"cell": {"a": 4.232}, "sites": [["Ti", "4a", 0, 0, 0], ["N", "4b", 0.5, 0.5, 0.5]], "relaxed_in": "r²SCAN", "starting_structure": "a measured one from the Crystallography Open Database"}, "values": {"plasma_frequency_eV": 7.86, "rms_fermi_velocity_1e5_m_per_s": 7.4, "resistivity_times_mean_free_path_1e-16_ohm_m2": 5.99}, "measured": ["The measured plasma energy is 7.75 eV, at room temperature, by spectroscopic ellipsometry, on a polycrystalline film (assessed by Patsalas et al., Materials Science and Engineering R, 2018).", "Measured: plasma energy 7 eV."], "ground_state": {"method": "r²SCAN", "program": "dft", "energy_above_hull_meV_per_atom": 0, "magnetic_order": "none"}, "run_times": {"this_property": ["r²SCAN single point with band energies, 3 runs (2 atoms, 13×13×13 k-mesh): from 1 s (bands at 320 k-points) to 3 s (bands at 328 k-points) on 4 vCPUs, summing to 6 s.", "BoltzTraP2, band interpolation and Boltzmann transport, 2 runs (2 atoms, 3 bands): 7 s (145 irreducible k-points) and 8 s (328 irreducible k-points) on 4 vCPUs (Intel Xeon).", "Together these used 84 vCPU-seconds."]}}